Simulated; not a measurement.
{"formula": "In10RhS10", "space_group": "Pbam", "property": "orbital make-up of the electronic states", "method": {"name": "r²SCAN+rVV10, with Löwdin's projections of the states", "program": "our DFT code", "known_error": "In our tests on 61 crystals, our DFT code and VASP agreed within 0.05 eV on a centre and 1 point on a share nine times in ten, but another choice of orbitals often changes a share by 10 to 60% of itself, and typically moves a centre by 0.1 eV, or by 0.3 for an early metal's d and 0.7 for a metal's p."}, "notes": ["Our DFT code projects the states on free atoms' orbitals, made orthogonal by Löwdin's method, and our own script averages over energy, so counts and shares are approximate.", "A shell's centre is the mean energy of the middle 80% of its filled states, over all its element's atoms, and its marks are the means around their 10% and 90% points. Its count includes its share of the bonds, so a formally empty shell has one too.", "Energies are from the Fermi level, and states are counted down to −12 eV, or −17 for In 5s, In 5p and S 3p. A shell may have gaps between its marks, so its centre is a mean and needn't be a level. Weight in a distant band can pull a mark far out, and the centre too.", "Densities of states are of both spins, and are converged to about 5%, except beside narrow peaks and in dips. Those at the Fermi level are averaged over about 0.1 eV, so beside a steep edge they take in its tail.", "The rest of the states lies in shells that aren't named, such as most elements' outer s, or in no orbital, as between the atoms. Most metals' empty p shells aren't projected on, so their neighbours' counts and shares take in part of that weight.", "These states are calculated without spin–orbit coupling, which would split In 5p.", "The remaining notes are on the crystal's structure and ground state.", "r²SCAN+rVV10 can give a metal moments that are too large, or that the real one lacks, and can choose the wrong order."], "caution": "The crystal's structure or ground state is in some doubt; see the notes after the results.", "values": {"filled_shells": {"In 5s": {"electrons_per_atom": 1.1, "centre_eV": -5.05, "lower_mark_eV": -10.0, "upper_mark_eV": -1.1}, "In 5p": {"electrons_per_atom": 1.5, "centre_eV": null, "lower_mark_eV": null, "upper_mark_eV": -1.2}, "Rh 4d": {"electrons_per_atom": 8.4, "centre_eV": -1.94, "lower_mark_eV": -3.2, "upper_mark_eV": -1.3}, "S 3p": {"electrons_per_atom": 4.6, "centre_eV": -3.03, "lower_mark_eV": -5.8, "upper_mark_eV": -1.2}}, "states_at_the_fermi_level_per_eV_per_atom": 0.04, "mean_states_per_eV_per_atom_in_ranges_from_the_fermi_level": {"−1.5 to 0 eV": 0.4, "−0.3 to 0 eV": 0.16, "0 to 0.3 eV": 0.046, "0 to 1.5 eV": 0.095}, "shares_at_the_fermi_level_percent": {"S 3p": 40, "In 5s": 28, "In 5p": 26, "Rh 4d": 1, "the rest": 5}, "states_at_the_fermi_level_per_eV_per_atom_of_its_element": {"In 5s": 0.024, "In 5p": 0.022, "Rh 4d": 0.01, "S 3p": 0.033}}, "structure": {"cell": {"a": 11.362, "b": 11.862, "c": 7.585}, "sites": [["In", "4e", 0, 0, 0.2227], ["In", "4g", 0.1464, 0.3368, 0], ["In", "4h", 0.137, 0.277, 0.5], ["In", "8i", 0.1255, 0.5827, 0.2495], ["Rh", "2c", 0, 0.5, 0], ["S", "4g", 0.1169, 0.882, 0], ["S", "4h", 0.0802, 0.7234, 0.5], ["S", "4h", 0.2286, 0.4603, 0.5], ["S", "8i", 0.1625, 0.1681, 0.2259]], "relaxed_in": "r²SCAN+rVV10", "starting_structure": "a calculated one from the Open Quantum Materials Database"}, "ground_state": {"method": "r²SCAN+rVV10", "program": "our DFT code", "energy_above_hull_meV_per_atom": 66, "magnetic_order": "ferromagnetic", "kind_of_order_is_decided_in_this_method": false}, "notes_on_the_results": {"notes": ["Part of In 5p lies far down, among the s bands, which pull its lower mark down to −13.1 eV, and can pull its centre too, which comes out at −4.88 eV, so neither is given as a value.", "Within 1.5 eV of the Fermi level the density of states, per eV and atom and averaged over about 0.1 eV, is highest (0.99) at the lower end of that range. Within 1.5 eV of the Fermi level it is lowest (0.013) at the upper end of that range.", "The remaining notes are on the crystal's structure and ground state.", "The magnetic order is undecided, since a rougher run with opposed spins, which are slight within the atomic spheres, ended near or below parallel spins and wasn't followed up."]}, "run_times": {"this_property": ["Our DFT code, r²SCAN+rVV10 single point with density of states (42 atoms, 45 k-points, 324-point k-mesh for the density of states, spin-polarised): 14 min on 16 vCPUs (Intel Xeon)."]}}